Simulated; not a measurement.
{"formula": "Cd2ZnSe3", "space_group": "Imm2", "property": "relaxed structure and formation energy", "method": {"name": "r²SCAN+rVV10", "program": "dft", "known_error": "On compounds with a large volume per atom in our tests, it missed measured formation enthalpies by 0.06 eV per atom and volumes by 1.7% on average. Its competing phases and elements may have used one too. Put on one zero, their energies agreed within 0.13 meV per atom in nine of ten, but about one magnetic run in fifty ended in another state."}, "notes": ["A learned potential took the relaxation's first steps, and DFT finished it. No distortion of lower symmetry was looked for, except any that an order of spins or orbitals brings, so the crystal may be unstable against one.", "The hull is built from a list of measured and predicted phases of these elements, in the same method. Most of those were relaxed by a learned potential and then loosely by DFT, which in a few left the potential's cell as it was.", "A label such as Se1 counts that element's sites, in the structure's order.", "The formation energy is relative to hcp Cd, hcp Zn and trigonal Se.", "Our list of phases has no other structure of this formula, so none was compared.", "The gap in r²SCAN+rVV10 is typically 20 to 30% too narrow, by our tests."], "values": {"formation_energy_eV_per_atom": -0.753, "energy_above_hull_meV_per_atom": 8, "cohesive_energy_eV_per_atom": 2.83, "band_gap_eV": 1.18, "gap_is_direct": true, "least_direct_gap_eV": 1.18, "density_g_per_cm3": 5.56, "volume_Å3_per_atom": 26.24, "magnetic_order": "none", "dimensions_of_bonding": 3, "is_polar": true, "nearest_neighbours_Å": {"Zn–Se": 2.44, "Cd–Se": 2.63}, "neighbours": {"Cd": "4 Se (2 at 2.63 and 2 at 2.64 Å) [CdSe₄ tetrahedron, angles 105 to 111°]", "Zn": "4 Se (2 at 2.44 and 2 at 2.48 Å) [ZnSe₄ tetrahedron, angles 108 to 115°]", "Se1": "2 Zn at 2.48 Å and 2 Cd at 2.64 Å", "Se2": "1 Zn at 2.44 Å and 3 Cd (2 at 2.63 and 1 at 2.64 Å)"}, "lowest_mixture_of_other_formulas": [{"formula": "CdSe", "space_group": "P6_3mc", "share_of_atoms": 0.667, "formation_energy_eV_per_atom": -0.726, "structure_is_from": "the Materials Project"}, {"formula": "ZnSe", "space_group": "F-43m", "share_of_atoms": 0.333, "formation_energy_eV_per_atom": -0.828, "structure_is_from": "the Materials Project"}], "energy_above_that_mixture_meV_per_atom": 8}, "measured": ["Measured on ZnCd2Se3 (alloy, P63mc): band gap 1.99 eV (295 K, photoluminescence)."], "structure": {"cell": {"a": 4.179, "b": 12.61, "c": 5.976}, "sites": [["Cd", "4d", 0, 0.3367, 0], ["Zn", "2a", 0, 0, 0.0014], ["Se", "2b", 0, 0.5, 0.7237], ["Se", "4d", 0, 0.1586, 0.7676]], "relaxed_in": "r²SCAN+rVV10", "before_relaxation": {"source": "a calculated one from the Alexandria database", "space_group": "Imm2", "cell": {"a": 4.253, "b": 12.807, "c": 6.065}, "sites": [["Cd", "4d", 0, 0.3368, 0], ["Zn", "2a", 0, 0, 0.0002], ["Se", "2b", 0, 0.5, 0.7234], ["Se", "4d", 0, 0.1589, 0.7664]]}}, "notes_on_the_results": {"notes": ["Through its 4 Se, Cd shares corners with 7 Cd (Cd–Se–Cd 103 to 107°) and 5 Zn. Through its 4 Se, Zn shares corners with 10 Cd and 2 Zn (Zn–Se–Zn 115°).", "The relaxed crystal is itself among the listed phases, one from Alexandria.", "No moments survive from a start with parallel spins.", "The band gap is direct, at Γ."]}, "run_times": {"relaxation_and_ground_state": ["The learned potential PET-MAD, first guess at the structure, which DFT may not use (6 atoms): 8 s on 4 vCPUs (AMD EPYC).", "r²SCAN+rVV10 single point, 2 runs (6 atoms): 10 s (243 k-points) and 12 s (60 k-points, spin-polarised) on 4 vCPUs (AMD EPYC).", "r²SCAN+rVV10 relaxation (6 atoms, 60 k-points, 5 steps): 21 s on 4 vCPUs (Intel Xeon).", "r²SCAN+rVV10 single point with band energies, 2 runs (6 atoms, 64 k-points): 11 s (bands at 78 k-points) and 12 s (bands at 4 k-points) on 4 vCPUs.", "Together these used 4.9 vCPU-minutes."]}}